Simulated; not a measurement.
{"formula": "HfSiO4", "space_group": "I4_1/amd", "property": "a dopant's or impurity's charge states, levels and formation energy", "of": {"defect": "Zn on Si's site"}, "series": ["Guests on Si's site in HfSiO4 (I4_1/amd)", "Zn on Si's site in different crystals"], "results": {"r²SCAN": {"method": {"name": "r²SCAN supercell at one k-point, searched from several starting structures in PBEsol, corrected for its size, and set against HSE06's band edges, with the energies of the states that are stable or nearly so from a larger supercell of 252 atoms", "program": "VASP 6.6.1 for the supercells and the alignment of the band edges, and our DFT code for the host's permittivities, gap in HSE06 and competing phases, with our own scripts for the search, the relaxations and the size correction", "known_error": "As it's run here, against 16 measured levels of s and p elements on a site (12 in Si or Ge), this method was 0.09 eV off on average, or 7% of the gap (34% at worst), where guessing mid-gap is 31% off. That passed our mark. It gave no value for 2 more. The tests of the method as it's run here weren't blind: the calculation, and our rules for which values count, were refined after results on those cases had been seen, though nothing was fitted to them. Localised holes have come out as much as 0.8 eV too deep, which for Zn in Ga₂O₃ was 108% of the measured depth. Formation energies were checked only for 8 interstitial 3d metals in Si, and were 0.43 eV (16%) from measured ones on average, and mostly too low.", "formation_energies": "They are VASP's, all raised by 0.09 eV, which is our DFT code's difference from it on single points at a charge of −2, each with its own elements. That is because VASP's PAW files here are lighter."}, "values": {"host_band_gap_in_HSE06_eV": 7.25, "stable_charges": [0, -1, -2], "further_charges_may_be_stable": true, "transition_levels": [{"charges": "0/-1", "above_valence_band_eV": null, "below_conduction_band_eV": null}, {"charges": "-1/-2", "rests_on": "the carrier's orbital in the distorted cell without it, which avoids self-interaction", "above_valence_band_eV": 2.27, "below_conduction_band_eV": 4.98, "kind": "hole localised at the defect"}], "formation_energy_with_fermi_level_at_valence_band_top_eV": {"0": null, "-1": 5.91, "-2": 8.18}, "formation_energy_with_fermi_level_in_mid_gap_eV": 0.94, "growth_for_these_energies": {"favours_the_defect": "most", "chemical_potentials_from_elements_at_0_K_eV": {"Zn": -2.18, "Si": -7.1}, "in_equilibrium_with": ["O₂ gas at 1000 K and 1 bar", "solid ZnO from the Materials Project", "solid HfO₂ from the Materials Project"]}, "unpaired_electrons": {"0": 2, "-1": 1, "-2": 0}}, "bader_charges": {"method": "Bader's partition of r²SCAN's density in our DFT code, on VASP's structures and spins, in units of e. They are usually much smaller than formal charges.", "by_the_cell's_charge": {"0": {"guest": 1.51, "atom_that_it_replaces": 3.32, "nearest_neighbours": [{"element": "O", "count": 4, "mean_charge": -1.11, "in_the_perfect_crystal": -1.53}]}, "−2": {"guest": 1.33, "atom_that_it_replaces": 3.32, "nearest_neighbours": [{"element": "O", "count": 4, "mean_charge": -1.3, "in_the_perfect_crystal": -1.53}]}}}, "second_code": {"method": "Our DFT code repeated the stable states in r²SCAN as single points on VASP's structures and spins, with its own PAW files and its own energies of the elements. It then searched each for a lower electronic state, with the spin free and the atoms held. The structures, the band edges, any change in a larger supercell and any hydrogen-like estimate are taken from the first calculation, so those aren't checked. For a localised carrier only the closed shell at its structure was repeated, since its energy is taken from that.", "levels_above_valence_band": {"(−1/−2)": {"VASP_eV": 2.27, "dft_eV": 2.29, "difference_as_percent_of_the_gap": 0.2}}, "formation_energy_from_the_elements_in_mid_gap": {"VASP_eV": 5.77, "dft_eV": 5.85, "difference_as_percent": 1.5}, "search_by_charge": {"0": "It found no state more than 0.05 eV lower.", "−2": "It found no state more than 0.05 eV lower."}}}, "HSE06": {"method": {"name": "HSE06 supercell at one k-point, with the atoms relaxed from where r²SCAN left them after a search in PBEsol, and also from where the other hybrid did, and corrected for its size, with r²SCAN's changes of energy in a larger supercell of 252 atoms", "program": "Our DFT code, after the semilocal runs in VASP 6.6.1, with our own scripts for the search, the relaxations and the size correction", "known_error": "As it's run here, against 18 measured levels of s and p elements on a site (13 in Si or Ge), this method was 0.08 eV off on average, or 9% of the gap (36% at worst), and mostly too high, where guessing mid-gap is 32% off. That passed our mark. The tests of the method as it's run here weren't blind: the calculation, and our rules for which values count, were refined after results on those cases had been seen, though nothing was fitted to them. It usually binds a localised hole less deeply than the study in r²SCAN does."}, "values": {"host_band_gap_eV": 7.25, "stable_charges": null, "transition_levels": [{"charges": "0/-1", "above_valence_band_eV": null, "below_conduction_band_eV": null}, {"charges": "-1/-2", "above_valence_band_eV": 1.63, "below_conduction_band_eV": 5.62}], "capture_of_a_carrier": {"charge_before": -1, "captures": "electron", "zero_phonon_line_eV": 5.62, "relaxation_energy_eV": 0.78, "mean_phonon_energy_meV": 83, "huang_rhys_factor": 9.3, "classical_barrier_to_nonradiative_capture_eV": 7.54, "emission_peak_if_radiative_eV": 4.84, "emission_width_at_300_K_eV": 0.62}}}, "DD-RSH-CAM": {"method": {"name": "DD-RSH-CAM supercell at one k-point, with the atoms relaxed from where r²SCAN left them after a search in PBEsol, and also from where the other hybrid did, and corrected for its size, with r²SCAN's changes of energy in a larger supercell of 252 atoms", "program": "Our DFT code, after the semilocal runs in VASP 6.6.1, with our own scripts for the search, the relaxations and the size correction", "known_error": "As it's run here, against 16 measured levels of s and p elements on a site (13 in Si or Ge), this method was 0.10 eV off on average, or 10% of the gap (42% at worst), and mostly too high, where guessing mid-gap is 31% off. That passed our mark. It gave no value for 2 more. The tests of the method as it's run here weren't blind: the calculation, and our rules for which values count, were refined after results on those cases had been seen, though nothing was fitted to them. Localised holes have come out over 1 eV too deep, which for Li in MgO is over 150% of the measured depth."}, "values": {"host_band_gap_eV": 8.89, "stable_charges": null, "transition_levels": [{"charges": "0/-1", "above_valence_band_eV": null, "below_conduction_band_eV": null}, {"charges": "-1/-2", "above_valence_band_eV": 2.87, "below_conduction_band_eV": 6.02}], "capture_of_a_carrier": {"charge_before": -1, "captures": "electron", "zero_phonon_line_eV": 6.02, "relaxation_energy_eV": 1.54, "mean_phonon_energy_meV": 52, "huang_rhys_factor": 29.6, "classical_barrier_to_nonradiative_capture_eV": 3.25, "emission_peak_if_radiative_eV": 4.48, "emission_width_at_300_K_eV": 0.76}}}}, "agreement": "This defect has no settled list of stable charges in HSE06 or DD-RSH-CAM, so the functionals aren't compared on those, or on whether it has donor or acceptor levels. The one level that can be compared is (−1/−2): r²SCAN, HSE06 and DD-RSH-CAM put it 31%, 22% and 32% of the way up their gaps, and differ by 10% of the gap. Levels that aren't settled in r²SCAN, HSE06 and DD-RSH-CAM are left out of this comparison, and may differ more. These results aren't independent: the hybrids start from r²SCAN's structures and spins, or from each other's, and try no other charge, and r²SCAN takes HSE06's band edges.", "formation_energy_from_the_elements_in_mid_gap": {"about": "The guest comes from its element at 0 K, and any atom that it replaces returns to its own, so no compound limits their chemical potentials. The Fermi level is in the middle of HSE06's gap, and each method has its own lowest charge there. The elements have r²SCAN's structures and magnetic orders in each method, but for weak moments and moves worth under 0.05 eV, and any change that r²SCAN found in a larger supercell is added in each. Unless it's noted otherwise, the r²SCAN and rev-vdW-DF2 values are VASP's, shifted by our DFT code's difference from it on single points in r²SCAN. The HSE06 value comes from the same code and supercells as its levels, with no dispersion forces. The rev-vdW-DF2 value comes from single points in VASP on r²SCAN's structures and spins, at each charge within 0.5 eV of the lowest in r²SCAN. HSE06's and rev-vdW-DF2's formation energies haven't been checked against measurements.", "r²SCAN": {"program": "VASP, shifted towards our DFT code", "charge": -2, "energy_eV": 5.85}, "HSE06": {"program": "our DFT code", "charge": -2, "energy_eV": 5.96, "by_charge_with_fermi_level_at_valence_band_top_eV": {"−1": 11.57, "−2": 13.2}}, "rev-vdW-DF2": {"program": "VASP, shifted towards our DFT code", "charge": -2, "energy_eV": 5.84}, "agreement": {"on_the_sign": "they agree", "spread_eV": 0.12, "spread_as_percent_of_the_mean_size": 2}}, "explaining_quantities": {"about": "These are for the first supercell, and the charges that came out stable, except those whose energy is only an estimate. Each functional relaxes from the last one's structure, and stops once it's predicted to gain under 8 meV more (16 in r²SCAN, after its first step), so distances may be a few hundredths of an Å off its own minimum, or still the last one's. One k-point can split bonds that should be equal, by as much as 6% for a soft centre in a narrow gap, and so a splitting of that size doesn't show a real distortion. A guest's move off its site may be false too. Orbitals are Kohn–Sham ones at the supercell's one k-point, which misses the band edges, and count from that functional's own valence-band top with no correction for the cell's charge, so they aren't transition levels. The nearest atoms needn't all be bonded.", "host_band_edges_on_r²SCAN's_structure_with_the_mean_potentials_aligned": {"r²SCAN": {"valence_band_top_eV": 0.0, "conduction_band_bottom_eV": 5.95}, "HSE06": {"valence_band_top_eV": -0.82, "conduction_band_bottom_eV": 6.43}}, "host_static_permittivity_in_r²SCAN_principal_values": [11.6, 11.6, 11.6], "r²SCAN": {"moments_and_shares": "within VASP's atomic spheres", "nearest_atoms_of_the_replaced_atom_Å": {"O": [1.63, 1.63, 1.63, 1.63]}, "by_charge": {"0": {"is_settled": false, "no_atom_moved_in_this_functional": true, "nearest_atoms_Å": {"O": [1.81, 1.81, 1.81, 1.81]}, "guest_off_its_site_Å": 0.0, "largest_move_of_a_host_atom_Å": 0.22, "the_cell's_moment_μB": 2, "moment_on_the_guest_μB": 0.26, "highest_filled_orbital": {"eV": 0.05, "percent_on_the_guest": 0}, "lowest_empty_orbital": {"eV": 0.33, "percent_on_the_guest": 18}}, "-1": {"nearest_atoms_Å": {"O": [1.82, 1.82, 1.82, 1.82]}, "guest_off_its_site_Å": 0.01, "largest_move_of_a_host_atom_Å": 0.26, "percent_of_the_trapped_carrier_on_the_guest": 38}, "-2": {"nearest_atoms_Å": {"O": [1.86, 1.86, 1.86, 1.87]}, "guest_off_its_site_Å": 0.01, "largest_move_of_a_host_atom_Å": 0.26, "the_cell's_moment_μB": 0, "highest_filled_orbital": {"eV": 0.91, "percent_on_the_guest": 31}, "lowest_empty_orbital": {"eV": 5.99, "percent_on_the_guest": 0}}}}, "HSE06": {"moments_and_shares": "Hirshfeld's and Voronoi's, in our DFT code", "nearest_atoms_of_the_replaced_atom_Å": {"O": [1.62, 1.62, 1.62, 1.62]}, "by_charge": {"0": {"is_settled": false, "nearest_atoms_Å": {"O": [1.8, 1.8, 1.84, 1.84]}, "guest_off_its_site_Å": 0.06, "largest_move_of_a_host_atom_Å": 0.25, "the_cell's_moment_μB": 2, "moment_on_the_guest_μB": 0.13, "highest_filled_orbital": {"eV": 0.16, "percent_on_the_guest": 2}, "lowest_empty_orbital": {"eV": 1.88, "percent_on_the_guest": 3}}, "-1": {"is_settled": false, "nearest_atoms_Å": {"O": [1.82, 1.82, 1.82, 1.82]}, "guest_off_its_site_Å": 0.0, "largest_move_of_a_host_atom_Å": 0.25, "the_cell's_moment_μB": 1, "moment_on_the_guest_μB": 0.2, "highest_filled_orbital": {"eV": 0.29, "percent_on_the_guest": 12}, "lowest_empty_orbital": {"eV": 1.66, "percent_on_the_guest": 21}}, "-2": {"is_settled": false, "nearest_atoms_Å": {"O": [1.85, 1.86, 1.86, 1.86]}, "guest_off_its_site_Å": 0.0, "largest_move_of_a_host_atom_Å": 0.26, "the_cell's_moment_μB": 0, "highest_filled_orbital": {"eV": 0.8, "percent_on_the_guest": 19}, "lowest_empty_orbital": {"eV": 7.26, "percent_on_the_guest": 0}}}}, "DD-RSH-CAM": {"moments_and_shares": "Hirshfeld's and Voronoi's, in our DFT code", "nearest_atoms_of_the_replaced_atom_Å": {"O": [1.61, 1.61, 1.61, 1.61]}, "by_charge": {"0": {"is_settled": false, "nearest_atoms_Å": {"O": [1.81, 1.81, 1.88, 1.88]}, "guest_off_its_site_Å": 0.08, "largest_move_of_a_host_atom_Å": 0.28, "the_cell's_moment_μB": 2, "moment_on_the_guest_μB": 0.05, "highest_filled_orbital": {"eV": 0.22, "percent_on_the_guest": 2}, "lowest_empty_orbital": {"eV": 4.21, "percent_on_the_guest": 4}}, "-1": {"is_settled": false, "nearest_atoms_Å": {"O": [1.81, 1.84, 1.84, 1.96]}, "guest_off_its_site_Å": 0.24, "largest_move_of_a_host_atom_Å": 0.34, "the_cell's_moment_μB": 1, "moment_on_the_guest_μB": 0.02, "highest_filled_orbital": {"eV": 0.43, "percent_on_the_guest": 10}, "lowest_empty_orbital": {"eV": 4.69, "percent_on_the_guest": 2}}, "-2": {"is_settled": false, "nearest_atoms_Å": {"O": [1.86, 1.87, 1.87, 1.87]}, "guest_off_its_site_Å": 0.0, "largest_move_of_a_host_atom_Å": 0.28, "the_cell's_moment_μB": 0, "highest_filled_orbital": {"eV": 0.58, "percent_on_the_guest": 11}, "lowest_empty_orbital": {"eV": 8.9, "percent_on_the_guest": 0}}}}}, "structure": {"host": {"relaxed_in": "r²SCAN", "relaxed_by": "our DFT code", "origin_choice": 2, "cell": {"a": 6.581, "c": 5.971}, "sites": [["Hf", "4a", 0, 0.75, 0.125], ["Si", "4b", 0, 0.25, 0.375], ["O", "16h", 0, 0.0654, 0.1948]], "starting_structure": "a measured one from the Crystallography Open Database"}, "defect_in_r²SCAN": {"supercell_vectors_Å": [[6.581, -6.581, 5.971], [6.581, 6.581, 5.971], [-6.581, -6.581, 5.971]], "the_16_nearest_atoms_from_the_guest_by_charge_Å": {"0, not settled": [["O", 0.0, 1.26, -1.29], ["O", 1.26, -0.02, 1.29], ["O", -1.26, 0.0, 1.29], ["O", 0.0, -1.27, -1.29], ["Hf", 0.0, 0.0, 3.04], ["Hf", 0.0, 0.0, -3.04], ["O", 0.0, 2.07, 2.59], ["O", 2.08, 0.0, -2.59], ["O", -2.08, 0.0, -2.59], ["O", 0.0, -2.08, 2.59], ["O", 3.26, 1.21, -0.4], ["O", 1.21, 3.26, 0.4], ["O", -1.21, 3.26, 0.41], ["O", -3.26, 1.21, -0.41], ["O", 1.21, -3.27, 0.41], ["O", 3.27, -1.22, -0.41]], "-1": [["O", -0.13, 1.27, -1.29], ["O", 1.27, -0.14, 1.3], ["O", 0.13, -1.28, -1.29], ["O", -1.28, 0.13, 1.3], ["Hf", 0.0, -0.01, -3.0], ["Hf", 0.0, -0.01, 3.01], ["O", 0.03, 2.09, 2.6], ["O", 2.09, 0.03, -2.6], ["O", -2.1, -0.04, -2.6], ["O", -0.04, -2.1, 2.6], ["O", 1.2, 3.24, 0.4], ["O", 3.25, 1.2, -0.4], ["O", -3.25, -1.21, -0.4], ["O", -1.21, -3.26, 0.4], ["O", -1.23, 3.27, 0.42], ["O", 3.27, -1.23, -0.42]], "-2": [["O", 0.0, 1.31, -1.32], ["O", 1.31, -0.02, 1.32], ["O", -1.31, -0.01, 1.32], ["O", 0.0, -1.32, -1.32], ["Hf", 0.0, -0.01, 2.97], ["Hf", 0.0, -0.01, -2.97], ["O", 0.0, 2.09, 2.6], ["O", 2.1, -0.01, -2.6], ["O", -2.1, -0.01, -2.6], ["O", 0.0, -2.11, 2.6], ["O", 1.22, 3.26, 0.42], ["O", -1.22, 3.26, 0.42], ["O", 3.26, 1.21, -0.42], ["O", -3.27, 1.21, -0.42], ["O", 3.27, -1.23, -0.42], ["O", -3.27, -1.23, -0.42]]}}}, "notes": {"on all the methods": ["Charges from 0 to −4 were calculated, in a supercell of 96 atoms whose images lie 11.1 Å apart. There, at one mean-value k-point, away from Γ, VASP relaxed 29 defect structures with PBEsol, and then, with r²SCAN, the best at each charge that the defect held. A relaxation stops, often at its first step in the second functional, once it is predicted to gain under 4 meV more in the first or 8 meV in the second (16 after its first step), and that gain is counted. One that runs out of steps may have up to 50 meV left. The size correction (after Kumagai and Oba) uses a static permittivity of 11.6. Of the structures in PBEsol, 12 began from random distortions, at charges of 0, −1 and −2. Where PBEsol left other forms near the best there, the lowest few were relaxed in r²SCAN too. That stage found no clearly lower state that is counted.", "No run was made at a positive charge, since the search stops where PBEsol shows no level of the defect's own for more holes, so such a state isn't ruled out.", "Only the nearest neighbours are listed, so longer bonds may be left out.", "Every value leaves out spin–orbit coupling, which in r²SCAN hardly changes the host's gap.", "The host was relaxed with its symmetry kept. On a coarser k-mesh that both codes took, VASP's gap with the supercell's PAW files differs from our DFT code's in HSE06 by −0.108 eV (−1.5%), and in DD-RSH-CAM by −0.195 eV (−2.2%). The conduction-band bottom is set by our DFT code's gap, so depths below it from VASP's cells would change by as much against VASP's own.", "DD-RSH-CAM's share of exact exchange comes from the electronic permittivity in r²SCAN, and wasn't made self-consistent. Fitted to the screening in the random-phase approximation on r²SCAN's bands, its inverse range is 1.49 Å⁻¹.", "The search can still miss a lower structure. In 91 settled defects of a random sample, twelve further random starting structures at each charge that they held lowered the least energy at some Fermi level by over 0.1 eV in 11, in r²SCAN's first supercell. The median of those falls was 0.4 eV (17% of the gap), and the largest 1.9 eV. Counting unstable charges too, 27 of 424 states fell by over 0.1 eV. This record's values include no such further random structures.", "To scale any error here, 0.1 eV is 1.4% of this crystal's gap in HSE06. The tests and other runs of ours that the methods' notes cite mostly used earlier builds of the programs."], "on r²SCAN": ["Aligned by the mean electrostatic potential, HSE06's valence-band top lies 0.82 eV below r²SCAN's, and its conduction-band bottom 0.48 eV above r²SCAN's, whose gap is 5.95 eV with the supercell's settings. Unless it is said below, a deep level stays put while those edges move, so its depth changes by that edge's shift.", "With r²SCAN, VASP also relaxed the states that are stable or nearly so in a larger supercell, of 252 atoms whose images lie 14.5 Å apart, and corrected them likewise. That changed their energies by +0.01 eV at 0, +0.03 eV at −1, 0.00 eV at −1 with the hole trapped, 0.00 eV at −1 with the hole trapped in another way and −0.01 eV at −2. The results include those changes, while the structures and the relaxation that follows a capture are the first cell's. Any other charge takes the change of the nearest one that was repeated without a trapped carrier. Counting from the valence-band top, the first cell alone gave (0/−1) unsettled at 1.05 eV; (−1/−2) at 2.28 eV.", "At the level (−1/−2) the hole is localised on a single Zn (one with 4 O neighbours). Its energy is taken from the orbital that it empties, in the distorted cell with that orbital filled, since r²SCAN would spread it out, and moves with the valence-band top from r²SCAN to HSE06.", "At a charge of −2, it has 4 O at 1.86 Å, where Si had 4 O at 1.62 Å. At a charge of 0, with two unpaired electrons and 78% of the atoms' spin on four O and one Zn, it has 4 O at 1.81 Å, where Si had 4 O at 1.62 Å. At a charge of −1 the defect has the localised hole. 38% of its orbital is on one Zn, with 46% in all on four O nearby. The Zn's 4 bonds to O, of 1.86 Å, shorten by 0.04 Å.", "The following capture's numbers are only for information, and aren't settled, since the carrier is loosely trapped, and in an earlier test in GaN such a one's emission came out 0.8 eV too low, or 23% of its gap. At a charge of −1 the defect can capture an electron from the conduction-band bottom, which frees 4.98 eV. The atoms then move, by 1.8 amu^½ Å in mass-weighted distance, and give 0.81 eV to phonons, so the emission peaks at 4.16 eV. Of that relaxation, 0.31 eV is the correction for the cell's size, mostly for the ions' polarisation beyond it. The motion and its forces are only those within the cell. By the forces that set off that motion, the phonons' mean energy is 79 meV, and so the Huang–Rhys factor is 10. That makes the band 0.60 eV wide at half its height in the cold, and 0.63 eV at 300 K. The two states' parabolas cross 5.3 eV up, which is the classical barrier to capture without light. Any error in HSE06's gap passes into these energies.", "At a charge of 0 the second hole comes out 1.23 eV less deep than the first, but from plain r²SCAN, which tends to spread such carriers. So that charge may well lie lower, and its energy and levels aren't settled. By this method a hole also traps itself in the perfect crystal, by 0.36 eV, so no more than the rest of its depth binds it to the defect.", "These numbers aren't settled, and are only for information. With the Fermi level at the valence-band top, the formation energy came out at 4.87 eV at a charge of 0. Counted from the valence-band top, the runs put the level (0/−1) at 1.04 eV.", "O₂ is taken as no richer than at 1000 K and 1 bar, and all else is at 0 K. With the Fermi level less than 3.15 eV below the conduction-band bottom its energy is below zero, so it would form until it had pushed the Fermi level back.", "In GaN, two holes that spread as far over their neighbours as this one still came out about 0.2 eV too deep, or 6% of its gap, in the larger supercell. HSE06 often makes so wide a gap too narrow, by a few tenths of an eV or, in the widest, by over 2 eV, so levels may lie further from one edge or both than is given, and one just inside the true gap may be missed. The edges' error also passes into the formation energies of charged states, and of those with a shallow or localised carrier.", "The chemical potentials rest on energies at 0 K in r²SCAN, by our DFT code, of the elements, the host and any competing phases, each relaxed within its symmetry and searched for lower magnetic states in small cells. Those phases were picked from lists of known and predicted crystals by earlier calculations and learned potentials' estimates, so one may have been missed. Unmeasured cells that seem to be only the host with a little of the guest weren't counted.", "Between the charges 0 and −2 this Zn's Bader charge changes by only 0.18 e, so the carriers that make that difference probably lie mostly on the host's atoms."], "on HSE06": ["Our DFT code then relaxed the perfect cell and six of the defect's structures in HSE06, on the same lattice. The perfect cell's atoms moved by up to 0.01 Å, which gained 0.07 eV, and the defect's structures were given the same moves beforehand. The valence-band top and the gap of 7.24 eV are HSE06's by our DFT code for the crystal's own cell, whose atoms were relaxed likewise, but on a k-mesh and with its symmetry kept. That hardly changed the gap.", "The study in r²SCAN has these doubts. At a charge of 0 the second hole comes out 1.23 eV less deep than the first, but from plain r²SCAN, which tends to spread such carriers. So that charge may well lie lower, and its energy and levels aren't settled. By this method a hole also traps itself in the perfect crystal, by 0.36 eV, so no more than the rest of its depth binds it to the defect. The hybrid started only from its structures and what those became in the other hybrid, so a level beside a charge of 0 isn't settled here either.", "At each structure's end our DFT code searched for a lower electronic state, with the net spin free. The atoms were held in that search, so it can miss a state that is lower only once they have moved. For the states that count it found none more than 0.03 eV lower.", "At a charge of 0 the defect was also relaxed from the structure and spin that it has in DD-RSH-CAM, which gave the state that counts, whose gain on relaxing is from there. At a charge of −1 the defect was also relaxed from the structure and spin that it has in DD-RSH-CAM, which gave no clearly lower state that it holds tightly.", "With r²SCAN, VASP also relaxed the states that are stable or nearly so in a larger supercell, of 252 atoms whose images lie 14.5 Å apart, and corrected them likewise. That changed their energies by +0.01 eV at 0, 0.00 eV at −1 and −0.01 eV at −2. HSE06 wasn't run in that cell, and its energies at those charges are given the same changes. Any other charge takes the change of the nearest one that was repeated without a trapped carrier. Where its own hole is spread and not trapped, that state takes the change of the one without it.", "As the Fermi level rises through the gap, the defect's charge seems to go from 0 to −1, then −2. (0/−1) isn't settled, and came out 1.19 eV above the valence-band top and 6.05 eV below the conduction-band bottom. (−1/−2) lies 1.63 eV above the valence-band top and 5.62 eV below the conduction-band bottom. No positive state was found to be stable in the gap.", "Counting from the valence-band top, the study from r²SCAN's energies, in the same gap, has (0/−1) unsettled at 1.04 eV; (−1/−2) at 2.27 eV. That study's energy at a charge of −1 isn't plain r²SCAN's, whose self-interaction tends to spread a carrier. The trapped hole's energy is taken from its orbital, as calculated in the same structure without that carrier. Not all of that study's levels are settled.", "At a charge of −2, it has 4 O at 1.86 Å, where Si had 4 O at 1.62 Å. At a charge of −1, with one unpaired electron and 87% of the atoms' spin on one Zn and four O, it has 4 O at 1.82 Å, where Si had 4 O at 1.62 Å. At a charge of 0, with two unpaired electrons and 72% of the atoms' spin on two O, it has 4 O at 1.80 to 1.84 Å, where Si had 4 O at 1.62 Å.", "The defect's own relaxation in HSE06 gained 0.06 eV at 0, 0.02 eV at −1 and 0.01 eV at −2. With self-interaction taken out, the study in r²SCAN traps a hole 2.27 eV from the valence-band top, at a charge of −1. Methods can differ by half an eV or more on such a carrier, even on one structure.", "At a charge of −1 the defect can capture an electron from the conduction-band bottom, which frees 5.62 eV. The atoms then move, by 1.6 amu^½ Å in mass-weighted distance, and give 0.78 eV to phonons, so the emission peaks at 4.84 eV. Of that relaxation, 0.32 eV is the correction for the cell's size, mostly for the ions' polarisation beyond it. The motion and its forces are only those within the cell. By the forces that set off that motion, the phonons' mean energy is 83 meV, and so the Huang–Rhys factor is 9.3. That makes the band 0.60 eV wide at half its height in the cold, and 0.62 eV at 300 K. The two states' parabolas cross 7.5 eV up, which is the classical barrier to capture without light. Any error in HSE06's gap passes into these energies. Stiff modes rule the phonons' mean energy, so the Huang–Rhys factor is a lower bound. This hybrid's light, as it's calculated here, wasn't checked against measurement.", "HSE06 often makes so wide a gap too narrow, by a few tenths of an eV or, in the widest, by over 2 eV, so levels may lie further from one edge or both than is given, and one just inside the true gap may be missed.", "The search can miss holes that are trapped on separate anions, and the hybrid was given a further start for them only where its notes say so, on one choice of atoms. So a state with several holes may lie lower than any here, by some tenths of an eV or more, which would move or add levels on the valence band's side."], "on DD-RSH-CAM": ["Our DFT code then relaxed the perfect cell and six of the defect's structures in DD-RSH-CAM, on the same lattice. The perfect cell's atoms moved by up to 0.01 Å, which gained 0.30 eV, and the defect's structures were given the same moves beforehand. The valence-band top and the gap of 8.89 eV are DD-RSH-CAM's by our DFT code for the crystal's own cell, whose atoms were relaxed likewise, but on a k-mesh and with its symmetry kept. That narrowed the gap by 0.03 eV. DD-RSH-CAM's share of exact exchange falls from 100% at short range to 27% at long range, which is the inverse of the crystal's electronic permittivity, and is half way between at 0.3 Å. Where a band edge is made of d levels whose shell isn't full, DD-RSH-CAM's gap can be far too wide: by 1 to 3 eV in the monoxides from MnO to NiO (Liu et al., 2020, J. Phys.: Condens. Matter 32, 015502). In our tests it is 0.7 eV too wide in TiO₂, whose shell is empty, and in LiCoO₂, whose cobalt has no moment, it is 6.5 eV where HSE06 gives 4.2.", "The study in r²SCAN has these doubts. At a charge of 0 the second hole comes out 1.23 eV less deep than the first, but from plain r²SCAN, which tends to spread such carriers. So that charge may well lie lower, and its energy and levels aren't settled. By this method a hole also traps itself in the perfect crystal, by 0.36 eV, so no more than the rest of its depth binds it to the defect. The hybrid started only from its structures and what those became in the other hybrid, so a level beside a charge of 0 isn't settled here either.", "At each structure's end our DFT code searched for a lower electronic state, with the net spin free. The atoms were held in that search, so it can miss a state that is lower only once they have moved. For the states that count it found none more than 0.03 eV lower.", "At a charge of 0 the defect was also relaxed from the structure and spin that it has in HSE06, which gave no clearly lower state that it holds tightly. At a charge of −1 the defect was also relaxed from the structure and spin that it has in HSE06, which gave no clearly lower state that it holds tightly.", "With r²SCAN, VASP also relaxed the states that are stable or nearly so in a larger supercell, of 252 atoms whose images lie 14.5 Å apart, and corrected them likewise. That changed their energies by +0.01 eV at 0, 0.00 eV at −1 and −0.01 eV at −2. DD-RSH-CAM wasn't run in that cell, and its energies at those charges are given the same changes. Any other charge takes the change of the nearest one that was repeated without a trapped carrier. Where its own hole is spread and not trapped, that state takes the change of the one without it.", "As the Fermi level rises through the gap, the defect's charge seems to go from 0 to −1, then −2. (0/−1) isn't settled, and came out 2.32 eV above the valence-band top and 6.57 eV below the conduction-band bottom. (−1/−2) lies 2.87 eV above the valence-band top and 6.02 eV below the conduction-band bottom. No positive state was found to be stable in the gap.", "Counting from the valence-band top, the study from r²SCAN's energies, in HSE06's gap of 7.2 eV, has (0/−1) unsettled at 1.04 eV; (−1/−2) at 2.27 eV. That puts (−1/−2) 4.98 eV below HSE06's conduction-band bottom. That study's energy at a charge of −1 isn't plain r²SCAN's, whose self-interaction tends to spread a carrier. The trapped hole's energy is taken from its orbital, as calculated in the same structure without that carrier. Not all of that study's levels are settled.", "At a charge of −2, it has 4 O at 1.87 Å, where Si had 4 O at 1.61 Å. At a charge of −1, with one unpaired electron and 88% of the atoms' spin on one O, it has 4 O at 1.81 to 1.96 Å, where Si had 4 O at 1.61 Å. At a charge of 0, with two unpaired electrons and 85% of the atoms' spin on two O, it has 4 O at 1.81 to 1.88 Å, where Si had 4 O at 1.61 Å.", "The defect's own relaxation in DD-RSH-CAM gained 0.98 eV at 0, 0.78 eV at −1 and 0.02 eV at −2. With self-interaction taken out, the study in r²SCAN traps a hole 2.27 eV from the valence-band top, at a charge of −1. Methods can differ by half an eV or more on such a carrier, even on one structure.", "At a charge of −1 the defect can capture an electron from the conduction-band bottom, which frees 6.02 eV. The atoms then move, by 3.4 amu^½ Å in mass-weighted distance, and give 1.54 eV to phonons, so the emission peaks at 4.48 eV. Of that relaxation, 0.37 eV is the correction for the cell's size, mostly for the ions' polarisation beyond it. The motion and its forces are only those within the cell. By the forces that set off that motion, the phonons' mean energy is 52 meV, and so the Huang–Rhys factor is 30. That makes the band 0.67 eV wide at half its height in the cold, and 0.76 eV at 300 K. The two states' parabolas cross 3.3 eV up, which is the classical barrier to capture without light. Any error in DD-RSH-CAM's gap passes into these energies. Stiff modes rule the phonons' mean energy, so the Huang–Rhys factor is a lower bound. This hybrid's light, as it's calculated here, wasn't checked against measurement.", "The search can miss holes that are trapped on separate anions, and the hybrid was given a further start for them only where its notes say so, on one choice of atoms. So a state with several holes may lie lower than any here, by some tenths of an eV or more, which would move or add levels on the valence band's side."]}, "run_times": ["HSE06 single point, with a search for lower states, in our DFT code, 2 runs (96 atoms): 517 to 1,810 s each on 8 vCPUs (Intel Xeon).", "HSE06 relaxation, with a search for lower states, in our DFT code, 7 runs (96 atoms): 587 to 8,069 s each on 8 vCPUs (Intel Xeon).", "HSE06 band edges of the host in our DFT code (12 atoms): 18 s on 16 vCPUs (AMD EPYC).", "HSE06 relaxation of the host's own cell in our DFT code (12 atoms): 39 s on 8 vCPUs (AMD EPYC).", "HSE06 band edges of the host in our DFT code (12 atoms): 88 s on 8 vCPUs (Intel Xeon).", "DD-RSH-CAM single point, with a search for lower states, in our DFT code, 2 runs (96 atoms): 1,349 to 2,568 s each on 8 vCPUs (Intel Xeon).", "DD-RSH-CAM relaxation, with a search for lower states, in our DFT code, 7 runs (96 atoms): 1,277 to 21,658 s each on 8 vCPUs (Intel Xeon).", "DD-RSH-CAM band edges of the host in our DFT code (12 atoms): 33 s on 16 vCPUs (AMD EPYC).", "DD-RSH-CAM relaxation of the host's own cell in our DFT code (12 atoms): 637 s on 8 vCPUs (Intel Xeon).", "DD-RSH-CAM band edges of the host in our DFT code (12 atoms): 148 s on 8 vCPUs (Intel Xeon).", "HSE06 single point of a reference in our DFT code, 2 runs (2 atoms): 11 to 28 s each on 8 vCPUs (AMD EPYC).", "r²SCAN single point, with a search for lower states, in our DFT code, 4 runs (96 atoms): 97 to 643 s each on 8 vCPUs (Intel Xeon).", "r²SCAN single point of a reference in our DFT code, 2 runs (2 atoms): 3 to 6 s each on 8 vCPUs (AMD EPYC)."]}